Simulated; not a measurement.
{"material": "Sr₀.₅Pb₀.₅HfO₃/KNbO₃ on Sr₀.₅Pb₀.₅HfO₃(001)", "family": "junctions of perovskite oxides", "design": {"substrate": "Sr0.5Pb0.5HfO3", "face": "001", "first": "Sr0.5Pb0.5HfO3", "second": "KNbO3"}, "junction": "Sr₀.₅Pb₀.₅HfO₃/KNbO₃ on Sr₀.₅Pb₀.₅HfO₃(001)", "structure": "perovskite", "substrate": "Sr₀.₅Pb₀.₅HfO₃", "face": "(001)", "method": {"program": "dft", "version": "0.2.0 for most permittivities and relaxations of superlattices", "settings": "PAW at 520 eV. Each layer is relaxed in r²SCAN as a strained bulk crystal. Its band edges are those of a dielectric-dependent hybrid, which is PBE0 with its share of exact exchange set once to the inverse of the layer's electronic permittivity in r²SCAN. r²SCAN adds the shifts from a finer k-mesh and from spin–orbit coupling. The potentials at the atoms of an r²SCAN superlattice line up the two layers, whose middles are held while the interfaces relax, and the barriers are the mean of its two interfaces'."}, "check_against_measurements": {"summary": "The barrier for holes was compared with five measured junctions (Schafranek et al., 2011; Treske et al., 2015; Baniecki et al., 2017; Kim et al., 2019; Hoffmann et al., 2026), which are too few for a verdict. Two of the five are photoemission values that their authors think 0.3 and 0.4 eV too small, and two more junctions were left out since laboratories disagree. Its mean error was 0.58 eV in a value, more than the measured values' mean size of 0.34 eV, and 0.43 eV in a change between two junctions, which beats predicting no change (0.73 eV) only through one of the five. Two barriers calculated as 1.1 eV were measured as 0.16 and 0.30 eV, and one calculated as −0.54 eV as 0.15 eV. HSE06, which hadn't been chosen beforehand, did better on the same five, with 0.37 eV in a value and 0.16 eV in a change. The barrier for electrons did worse than predicting no change, with a mean error of 1.2 eV on six junctions, whose values were derived from valence offsets and gaps, or from tunnelling fits that their authors call underestimates (Kim et al., 2017 and 2019; Cho et al., 2021). Alloys and the gaps are unchecked.", "properties": {"barrier for holes": {"bar": "missed, with too few cases, an error in a change of 0.43 eV, against a bar of 0.35 and 0.73 for predicting no change, and an error in a value of 0.58 eV, against a bar of 0.17", "least_change_taken_as_resolved": "0.75 eV"}}, "failed": {"barrier for electrons": "an error in a change of 0.83 eV, against a bar of 0.13 and 0.27 for predicting no change"}}, "warnings": "An alloy is one small ordered cell, the interfaces are undoped, and the atoms don't vibrate. Whether a layer could be grown, or would relax its strain, separate or take another structure, is untested. Each bulk layer keeps a centre of inversion, so a ferroelectric is calculated unpolarised. The superlattice's free planes can polarise. In five junctions with a titanate, barring their moves in the plane changed the r²SCAN line-up by up to 0.05 eV. Relaxed in the DFT code's r²SCAN, eleven alloys' lattice constants lay from 0.1% below to 0.8% above the interpolated ones, so an alloy's strains can be out by that much. Two B cations in equal amounts are in rock-salt order, whose gap may be far from a random alloy's. The layers share an AO plane at one interface and a BO₂ plane at the other, and the barriers are the mean of the two. Those planes leave no charge even where the cations' valences differ, so any electron gas is left out.", "definitions": "The barrier for electrons is the second layer's conduction edge less the first's, and that for holes is the first's valence edge less the second's. Of the four methods, the last is the result, and the only one that the check against measurements speaks of. The substrate only sets the lattice in the plane. Strain is positive under tension, against a lattice that in an alloy is interpolated linearly between calculated ones.", "barriers_from_the_first_layer_into_the_second_eV": {"r²SCAN": {"electrons": -2.529, "holes": 0.455}, "HSE06": {"electrons": -2.521, "holes": 0.694}, "dielectric-dependent hybrid": {"electrons": -2.583, "holes": 0.462}, "that hybrid with spin–orbit coupling": {"electrons": -2.042, "holes": 0.467}}, "calculated_alignment": "staggered (type II)", "layers": [{"material": "Sr₀.₅Pb₀.₅HfO₃", "is_an_ordered_model_of_an_alloy": true, "strains_along_the_cell_vectors_in_the_plane_percent": [0.0, 0.0], "principal_strains_in_the_plane_percent": [0.0, 0.0], "strain_along_the_growth_percent": -0.05, "mean_bonds_A": {"Hf–O": 2.086}, "mean_B_O_B_angles_degrees": {"in the plane": 158.7, "across the plane": 158.4}, "electronic_permittivity_r2scan": 4.86, "share_of_exact_exchange": 0.206, "orbitals_of_the_edges_r2scan": {"valence": {"O 2p": 0.768, "Pb 6s": 0.224}, "conduction": {"O 2s": 0.108, "O 2p": 0.122, "Hf 5s": 0.006, "Hf 6s": 0.013, "Hf 5d": 0.086, "Sr 5s": 0.081, "Pb 6p": 0.578}}, "gap_eV": {"r²SCAN": 3.861, "HSE06": 4.475, "dielectric-dependent hybrid": 4.852, "that hybrid with spin–orbit coupling": 4.271}, "structure_before_relaxing_A": {"symbols": ["O", "O", "O", "O", "O", "O", "O", "O", "O", "O", "O", "O", "Hf", "Hf", "Hf", "Hf", "Sr", "Pb", "Sr", "Pb"], "cell": [[5.797, 0.0, 0.0], [0.0, 5.797, 0.0], [0.0, 0.0, 8.198]], "positions": [[1.304325, 1.594175, -0.204955], [4.202825, 1.304325, 0.204955], [1.594175, 4.492675, -0.204955], [4.492675, 4.202825, 0.204955], [0.289843, 0.0, 2.0495], [2.608657, 2.8985, 2.0495], [1.304325, 1.594175, 4.303955], [4.202825, 1.304325, 3.894045], [1.594175, 4.492675, 4.303955], [4.492675, 4.202825, 3.894045], [-0.289843, 0.0, 6.1485], [3.188343, 2.8985, 6.1485], [0.0, 0.0, 0.0], [2.8985, 2.8985, 0.0], [0.0, 0.0, 4.099], [2.8985, 2.8985, 4.099], [2.8985, 0.0, 2.0495], [0.0, 2.8985, 2.0495], [2.8985, 0.0, 6.1485], [0.0, 2.8985, 6.1485]]}, "structure_after_relaxing_A": {"symbols": ["O", "O", "O", "O", "O", "O", "O", "O", "O", "O", "O", "O", "Hf", "Hf", "Hf", "Hf", "Sr", "Pb", "Sr", "Pb"], "cell": [[5.797, 0.0, 0.0], [0.0, 5.797, 0.0], [0.0, 0.0, 8.193781]], "positions": [[1.29535, 1.6045, 7.865291], [4.149808, 1.253161, 0.254018], [1.647192, 4.543839, 7.939763], [4.50165, 4.1925, 0.32849], [0.390704, 0.072312, 2.048445], [2.514724, 2.939363, 2.048445], [1.29535, 1.6045, 4.425381], [4.149808, 1.253161, 3.842872], [1.647192, 4.543839, 4.350909], [4.50165, 4.1925, 3.7684], [5.406296, -0.072312, 6.145336], [3.282276, 2.857637, 6.145336], [0.0, -0.0, 0.0], [2.8985, 2.8985, 0.0], [0.0, -0.0, 4.096891], [2.8985, 2.8985, 4.096891], [2.922827, -0.126492, 2.048445], [-0.047372, 2.822474, 2.048445], [2.874173, 0.126492, 6.145336], [0.047372, 2.974526, 6.145336]]}}, {"material": "KNbO₃", "is_an_ordered_model_of_an_alloy": false, "strains_along_the_cell_vectors_in_the_plane_percent": [2.57, 2.57], "principal_strains_in_the_plane_percent": [2.57, 2.57], "strain_along_the_growth_percent": -0.91, "mean_bonds_A": {"Nb–O": 2.026}, "mean_B_O_B_angles_degrees": {"in the plane": 180.0, "across the plane": 180.0}, "electronic_permittivity_r2scan": 5.89, "share_of_exact_exchange": 0.17, "orbitals_of_the_edges_r2scan": {"valence": {"O 2p": 1.0}, "conduction": {"Nb 4d": 1.0}}, "gap_eV": {"r²SCAN": 1.786, "HSE06": 2.648, "dielectric-dependent hybrid": 2.731, "that hybrid with spin–orbit coupling": 2.697}, "structure_before_relaxing_A": {"symbols": ["O", "O", "O", "O", "O", "O", "O", "O", "O", "O", "O", "O", "Nb", "Nb", "Nb", "Nb", "K", "K", "K", "K"], "cell": [[5.797, 0.0, 0.0], [0.0, 5.797, 0.0], [0.0, 0.0, 7.871451]], "positions": [[1.304325, 1.594175, -0.196814], [4.202825, 1.304325, 0.196814], [1.594175, 4.492675, -0.196814], [4.492675, 4.202825, 0.196814], [0.289809, 0.0, 1.967863], [2.608691, 2.8985, 1.967863], [1.304325, 1.594175, 4.13254], [4.202825, 1.304325, 3.738911], [1.594175, 4.492675, 4.13254], [4.492675, 4.202825, 3.738911], [-0.289809, 0.0, 5.903588], [3.188309, 2.8985, 5.903588], [0.0, 0.0, 0.0], [2.8985, 2.8985, 0.0], [0.0, 0.0, 3.935725], [2.8985, 2.8985, 3.935725], [2.8985, 0.0, 1.967863], [0.0, 2.8985, 1.967863], [2.8985, 0.0, 5.903588], [0.0, 2.8985, 5.903588]]}, "structure_after_relaxing_A": {"symbols": ["O", "O", "O", "O", "O", "O", "O", "O", "O", "O", "O", "O", "Nb", "Nb", "Nb", "Nb", "K", "K", "K", "K"], "cell": [[5.797, 0.0, 0.0], [0.0, 5.797, 0.0], [0.0, 0.0, 7.919434]], "positions": [[1.449253, 1.449247, 7.919443], [4.347753, 1.449253, -9e-06], [1.449247, 4.347747, 7.919443], [4.347747, 4.347753, -9e-06], [-6e-06, -5.5e-05, 1.979859], [2.898506, 2.898445, 1.979859], [1.449253, 1.449247, 3.959709], [4.347753, 1.449253, 3.959726], [1.449247, 4.347747, 3.959709], [4.347747, 4.347753, 3.959726], [5.797006, 5.5e-05, 5.939576], [2.898494, 2.898555, 5.939576], [0.0, 0.0, 0.0], [2.8985, 2.8985, 0.0], [0.0, 0.0, 3.959717], [2.8985, 2.8985, 3.959717], [2.898486, -7.6e-05, 1.979859], [1.4e-05, 2.898424, 1.979859], [2.898514, 7.6e-05, 5.939576], [-1.4e-05, 2.898576, 5.939576]]}}], "superlattice": {"thicknesses_A": {"KNbO₃": 21.8, "Sr₀.₅Pb₀.₅HfO₃": 26.6}, "atoms_held": [1, 3, 6, 8, 11, 14, 17, 20, 23, 26, 29, 31, 34, 36, 39, 42, 45, 48, 51, 53, 56, 59, 63, 66, 70, 73, 76, 79, 82, 85, 89, 92, 95, 98, 102, 105, 108, 111, 115, 118], "structure_before_relaxing_A": {"symbols": ["O", "O", "O", "O", "O", "O", "O", "O", "O", "O", "O", "O", "O", "O", "O", "O", "O", "O", "O", "O", "O", "O", "O", "O", "O", "O", "O", "O", "O", "O", "O", "O", "O", "Nb", "Nb", "Nb", "Nb", "Nb", "Nb", "Nb", "Nb", "Nb", "Nb", "Nb", "K", "K", "K", "K", "K", "K", "K", "K", "K", "K", "K", "O", "O", "O", "O", "O", "O", "O", "O", "O", "O", "O", "O", "O", "O", "O", "O", "O", "O", "O", "O", "O", "O", "O", "O", "O", "O", "O", "O", "O", "O", "O", "O", "O", "O", "O", "O", "O", "O", "O", "Hf", "Hf", "Hf", "Hf", "Hf", "Hf", "Hf", "Hf", "Hf", "Hf", "Hf", "Hf", "Hf", "Sr", "Sr", "Sr", "Pb", "Pb", "Pb", "Sr", "Sr", "Sr", "Sr", "Pb", "Pb", "Pb"], "cell": [[5.797, 0.0, 0.0], [0.0, 5.797, 0.0], [0.0, 0.0, 48.408232]], "positions": [[1.449253, 1.449247, 9e-06], [1.449253, 1.449247, 7.919443], [1.449253, 1.449247, 15.838877], [4.347753, 1.449253, 7.919425], [4.347753, 1.449253, 15.838859], [1.449247, 4.347747, 9e-06], [1.449247, 4.347747, 7.919443], [1.449247, 4.347747, 15.838877], [4.347747, 4.347753, 7.919425], [4.347747, 4.347753, 15.838859], [5.796994, 5.796945, 1.979859], [5.796994, 5.796945, 9.899293], [5.796994, 5.796945, 17.818727], [2.898506, 2.898445, 1.979859], [2.898506, 2.898445, 9.899293], [2.898506, 2.898445, 17.818727], [1.449253, 1.449247, 3.959709], [1.449253, 1.449247, 11.879143], [1.449253, 1.449247, 19.798577], [4.347753, 1.449253, 3.959726], [4.347753, 1.449253, 11.87916], [4.347753, 1.449253, 19.798594], [1.449247, 4.347747, 3.959709], [1.449247, 4.347747, 11.879143], [1.449247, 4.347747, 19.798577], [4.347747, 4.347753, 3.959726], [4.347747, 4.347753, 11.87916], [4.347747, 4.347753, 19.798594], [6e-06, 5.5e-05, 5.939576], [6e-06, 5.5e-05, 13.85901], [2.898494, 2.898555, 5.939576], [2.898494, 2.898555, 13.85901], [2.898494, 2.898555, 21.778444], [-0.0, -0.0, -0.0], [-0.0, -0.0, 7.919434], [-0.0, -0.0, 15.838868], [2.8985, 2.8985, 7.919434], [2.8985, 2.8985, 15.838868], [-0.0, -0.0, 3.959717], [-0.0, -0.0, 11.879151], [-0.0, -0.0, 19.798585], [2.8985, 2.8985, 3.959717], [2.8985, 2.8985, 11.879151], [2.8985, 2.8985, 19.798585], [2.898486, 5.796924, 1.979859], [2.898486, 5.796924, 9.899293], [2.898486, 5.796924, 17.818727], [1.4e-05, 2.898424, 1.979859], [1.4e-05, 2.898424, 9.899293], [1.4e-05, 2.898424, 17.818727], [2.898514, 7.6e-05, 5.939576], [2.898514, 7.6e-05, 13.85901], [5.796986, 2.898576, 5.939576], [5.796986, 2.898576, 13.85901], [5.796986, 2.898576, 21.778444], [1.29535, 1.6045, 23.498399], [1.29535, 1.6045, 31.69218], [1.29535, 1.6045, 39.885961], [4.149808, 1.253161, 24.080907], [4.149808, 1.253161, 32.274688], [4.149808, 1.253161, 40.468469], [4.149808, 1.253161, 0.254018], [1.647192, 4.543839, 23.572871], [1.647192, 4.543839, 31.766652], [1.647192, 4.543839, 39.960433], [4.50165, 4.1925, 24.155379], [4.50165, 4.1925, 32.34916], [4.50165, 4.1925, 40.542941], [4.50165, 4.1925, 0.32849], [0.390704, 0.072312, 25.875334], [0.390704, 0.072312, 34.069115], [0.390704, 0.072312, 42.262896], [2.514724, 2.939363, 25.875334], [2.514724, 2.939363, 34.069115], [2.514724, 2.939363, 42.262896], [1.29535, 1.6045, 28.25227], [1.29535, 1.6045, 36.446051], [1.29535, 1.6045, 44.639832], [4.149808, 1.253161, 27.669761], [4.149808, 1.253161, 35.863542], [4.149808, 1.253161, 44.057323], [1.647192, 4.543839, 28.177798], [1.647192, 4.543839, 36.371579], [1.647192, 4.543839, 44.56536], [4.50165, 4.1925, 27.595289], [4.50165, 4.1925, 35.78907], [4.50165, 4.1925, 43.982851], [5.406296, 5.724688, 21.778444], [5.406296, 5.724688, 29.972225], [5.406296, 5.724688, 38.166006], [5.406296, 5.724688, 46.359787], [3.282276, 2.857637, 29.972225], [3.282276, 2.857637, 38.166006], [3.282276, 2.857637, 46.359787], [-0.0, -0.0, 23.826889], [-0.0, -0.0, 32.02067], [-0.0, -0.0, 40.214451], [2.8985, 2.8985, 23.826889], [2.8985, 2.8985, 32.02067], [2.8985, 2.8985, 40.214451], [2.8985, 2.8985, -0.0], [-0.0, -0.0, 27.92378], [-0.0, -0.0, 36.117561], [-0.0, -0.0, 44.311342], [2.8985, 2.8985, 27.92378], [2.8985, 2.8985, 36.117561], [2.8985, 2.8985, 44.311342], [2.922827, 5.670508, 25.875334], [2.922827, 5.670508, 34.069115], [2.922827, 5.670508, 42.262896], [5.749628, 2.822474, 25.875334], [5.749628, 2.822474, 34.069115], [5.749628, 2.822474, 42.262896], [2.874173, 0.126492, 21.778444], [2.874173, 0.126492, 29.972225], [2.874173, 0.126492, 38.166006], [2.874173, 0.126492, 46.359787], [0.047372, 2.974526, 29.972225], [0.047372, 2.974526, 38.166006], [0.047372, 2.974526, 46.359787]]}, "structure_after_relaxing_A": {"symbols": ["O", "O", "O", "O", "O", "O", "O", "O", "O", "O", "O", "O", "O", "O", "O", "O", "O", "O", "O", "O", "O", "O", "O", "O", "O", "O", "O", "O", "O", "O", "O", "O", "O", "Nb", "Nb", "Nb", "Nb", "Nb", "Nb", "Nb", "Nb", "Nb", "Nb", "Nb", "K", "K", "K", "K", "K", "K", "K", "K", "K", "K", "K", "O", "O", "O", "O", "O", "O", "O", "O", "O", "O", "O", "O", "O", "O", "O", "O", "O", "O", "O", "O", "O", "O", "O", "O", "O", "O", "O", "O", "O", "O", "O", "O", "O", "O", "O", "O", "O", "O", "O", "Hf", "Hf", "Hf", "Hf", "Hf", "Hf", "Hf", "Hf", "Hf", "Hf", "Hf", "Hf", "Hf", "Sr", "Sr", "Sr", "Pb", "Pb", "Pb", "Sr", "Sr", "Sr", "Sr", "Pb", "Pb", "Pb"], "cell": [[5.797, 0.0, 0.0], [0.0, 5.797, 0.0], [0.0, 0.0, 48.408232]], "positions": [[1.426501, 1.384696, -0.212123], [1.449253, 1.449247, 7.919443], [1.413147, 1.41493, 15.831026], [4.347753, 1.449253, 7.919425], [4.314639, 1.483402, 15.852837], [1.450398, 4.397745, -0.223921], [1.449247, 4.347747, 7.919443], [1.41366, 4.381958, 15.830039], [4.347747, 4.347753, 7.919425], [4.314358, 4.314396, 15.852244], [5.848238, 5.796937, 1.95822], [5.796994, 5.796945, 9.899293], [5.781109, 5.794151, 17.824646], [2.795046, 2.886601, 2.042185], [2.898506, 2.898445, 9.899293], [2.802054, 2.8984, 17.803696], [1.41745, 1.410086, 3.995467], [1.449253, 1.449247, 11.879143], [1.453028, 1.390808, 19.885563], [4.329909, 1.478433, 3.951216], [4.347753, 1.449253, 11.87916], [4.315534, 1.469454, 19.736704], [1.417755, 4.38821, 3.99211], [1.449247, 4.347747, 11.879143], [1.448877, 4.40237, 19.880181], [4.326831, 4.319671, 3.947958], [4.347747, 4.347753, 11.87916], [4.301022, 4.346319, 19.748591], [-0.035786, -0.001146, 5.945897], [6e-06, 5.5e-05, 13.85901], [2.875037, 2.898377, 5.951979], [2.898494, 2.898555, 13.85901], [3.002215, 2.866572, 21.712968], [-0.028069, 0.062617, 0.006071], [0.0, 0.0, 7.919434], [0.198789, -0.000204, 15.838406], [2.8985, 2.8985, 7.919434], [3.094053, 2.898959, 15.843233], [0.206319, 0.001726, 3.982262], [0.0, 0.0, 11.879151], [0.180722, 0.002645, 19.804578], [3.107923, 2.898226, 3.955813], [2.8985, 2.8985, 11.879151], [3.103335, 2.906328, 19.788519], [2.955468, 5.804325, 1.999385], [2.898486, 5.796924, 9.899293], [2.998783, 5.800449, 17.789109], [0.058378, 2.920414, 1.987605], [1.4e-05, 2.898424, 9.899293], [0.110362, 2.899118, 17.813465], [2.955225, -0.000157, 5.970686], [2.898514, 7.6e-05, 13.85901], [5.850774, 2.899073, 5.972081], [5.796986, 2.898576, 13.85901], [5.863948, 2.930277, 21.80898], [1.385177, 1.527388, 23.672595], [1.29535, 1.6045, 31.69218], [1.307257, 1.585515, 39.911607], [4.185256, 1.253139, 23.948077], [4.149808, 1.253161, 32.274688], [4.134417, 1.237751, 40.457544], [4.365309, 1.376185, 1.7e-05], [1.677062, 4.54318, 23.592808], [1.647192, 4.543839, 31.766652], [1.626378, 4.522997, 39.941673], [4.504762, 4.205418, 24.037356], [4.50165, 4.1925, 32.34916], [4.499483, 4.190434, 40.514641], [4.410144, 4.346814, 0.015863], [0.336365, -0.133004, 25.871559], [0.390704, 0.072312, 34.069115], [0.353651, -0.102925, 42.263658], [2.596727, 2.989463, 25.870258], [2.514724, 2.939363, 34.069115], [2.569282, 2.989208, 42.26207], [1.305374, 1.587573, 28.209761], [1.29535, 1.6045, 36.446051], [1.289983, 1.608716, 44.551905], [4.124464, 1.222555, 27.679012], [4.149808, 1.253161, 35.863542], [4.11621, 1.200073, 44.118004], [1.632287, 4.524336, 28.194114], [1.647192, 4.543839, 36.371579], [1.676025, 4.561204, 44.550363], [4.52411, 4.165904, 27.637599], [4.50165, 4.1925, 35.78907], [4.559625, 4.138079, 44.09183], [5.569007, 5.783874, 21.706329], [5.406661, 5.688291, 29.971247], [5.406296, 5.724688, 38.166006], [5.537713, 5.675739, 46.38022], [3.287078, 2.85416, 29.973113], [3.282276, 2.857637, 38.166006], [3.192727, 2.861831, 46.356844], [0.053492, 0.019129, 23.825513], [0.0, 0.0, 32.02067], [-0.010525, 0.023312, 40.20149], [2.889567, 2.893104, 23.834977], [2.8985, 2.8985, 32.02067], [2.900377, 2.90057, 40.208243], [2.894129, 2.948564, -0.011466], [-0.012137, 0.033846, 27.931186], [0.0, 0.0, 36.117561], [0.017484, 0.046439, 44.304247], [2.901697, 2.904207, 27.927312], [2.8985, 2.8985, 36.117561], [2.875816, 2.888823, 44.312035], [2.912975, 5.718324, 25.819741], [2.922827, 5.670508, 34.069115], [2.909492, 5.686992, 42.271049], [5.75938, 3.058051, 25.835191], [5.749628, 2.822474, 34.069115], [5.765058, 3.028232, 42.276359], [2.988322, 0.05643, 21.823427], [2.867286, 0.133701, 29.965734], [2.874173, 0.126492, 38.166006], [2.889303, 0.091312, 46.39201], [0.038879, 3.038083, 29.952624], [0.047372, 2.974526, 38.166006], [-0.067907, 3.13655, 46.386568]]}}, "run_times": ["r²SCAN relaxation of a strained layer in the DFT code, 4 runs (20 atoms): 17 to 62 s each on 16 vCPUs (AMD EPYC, Intel Xeon).", "r²SCAN bands and permittivity of a strained layer in the DFT code (20 atoms): 179 s on 16 vCPUs (Intel Xeon).", "r²SCAN, HSE06, dielectric-dependent hybrid and spin–orbit levels of a strained layer in the DFT code, 2 runs (20 atoms): 139 to 188 s each on 16 vCPUs (AMD EPYC, Intel Xeon).", "r²SCAN bands and permittivity of a strained layer in the DFT code (20 atoms): 452 s on 16 vCPUs (Intel Xeon).", "r²SCAN relaxation of the superlattice (120 atoms): 1,253 s on 16 vCPUs (Intel Xeon)."]}